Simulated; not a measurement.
{"formula": "C10H10Cl5FeN2", "space_group": "Ama2", "property": "electric field gradients and quadrupole couplings", "method": {"name": "r²SCAN+rVV10", "program": "dft", "known_error": "In our tests on 74 crystals, none a known magnet or with a U, 83 quadrupole couplings lay typically 10% from the measured ones, but small ones can be far off, and in four salts with nearly degenerate d orbitals Fe's Mössbauer splittings were mostly 1.6 to 3 times too large."}, "notes": ["The gradients are for atoms at rest. Vzz is the tensor's principal value of largest size. A coupling is the size of eQVzz/h, for the isotope's tabulated quadrupole moment Q (Stone, IAEA, INDC(NDS)-0833, 2021). A site's number counts its element's sites in the structure's order.", "The gradients are those of the magnetic state, whose order, uneven filling of the orbitals or slight distortion can give a site a gradient or an asymmetry that the structure's symmetry forbids. Where it makes a site's atoms differ, the largest is given. An NQR line leaves out the hyperfine field of that order, which would split it.", "Our tests had no ²H, and no ¹⁴N in a molecule. Where water or a CH₃, NH₃ or NH₄ group turns, a measured coupling is an average, and can be far smaller.", "The remaining notes are on the crystal's structure and ground state.", "Without a U, the gap in r²SCAN+rVV10 of a compound with moments on an open d shell can be several times too narrow.", "r²SCAN+rVV10 can choose the wrong magnetic order, or give one to a crystal that really has none."], "structure": {"cell": {"a": 16.69, "b": 11.272, "c": 7.288}, "sites": [["N", "4b", 0.25, 0.0817, 0], ["N", "4b", 0.25, 0.3676, 0.1558], ["H", "4b", 0.25, 0.0394, 0.1252], ["H", "4b", 0.25, 0.4098, 0.0305], ["H", "8c", 0.1199, 0.1885, 0.6998], ["H", "8c", 0.12, 0.2678, 0.4616], ["H", "8c", 0.1262, 0.0839, 0.9978], ["H", "8c", 0.1261, 0.3671, 0.1592], ["Fe", "4a", 0, 0, 0.3361], ["C", "4b", 0.25, 0.1977, 0.6701], ["C", "4b", 0.25, 0.2583, 0.4909], ["C", "8c", 0.178, 0.2868, 0.4028], ["C", "8c", 0.178, 0.1675, 0.7569], ["C", "8c", 0.1794, 0.109, 0.9225], ["C", "8c", 0.1794, 0.3417, 0.2342], ["Cl", "4a", 0, 0, 0.6449], ["Cl", "8c", 0.0079, 0.17, 0.1767], ["Cl", "8c", 0.1461, 0.4833, 0.8355]], "relaxed_in": "r²SCAN+rVV10", "starting_structure": "a measured one from the Crystallography Open Database"}, "values": {"sites": {"N1": {"Vzz_1e21_V_per_m2": 1.49, "asymmetry": 0.09, "isotope": "14N", "quadrupole_coupling_size_MHz": 0.738, "highest_NQR_line_MHz": 0.571}, "N2": {"Vzz_1e21_V_per_m2": 1.48, "asymmetry": 0.06, "isotope": "14N", "quadrupole_coupling_size_MHz": 0.734, "highest_NQR_line_MHz": 0.562}, "H1": {"Vzz_1e21_V_per_m2": 2.88, "asymmetry": 0.09, "isotope": "2H", "quadrupole_coupling_size_MHz": 0.199, "highest_NQR_line_MHz": 0.154}, "H2": {"Vzz_1e21_V_per_m2": 2.89, "asymmetry": 0.09, "isotope": "2H", "quadrupole_coupling_size_MHz": 0.2, "highest_NQR_line_MHz": 0.154}, "H3": {"Vzz_1e21_V_per_m2": 2.79, "asymmetry": 0.09, "isotope": "2H", "quadrupole_coupling_size_MHz": 0.192, "highest_NQR_line_MHz": 0.149}, "H4": {"Vzz_1e21_V_per_m2": 2.8, "asymmetry": 0.08, "isotope": "2H", "quadrupole_coupling_size_MHz": 0.193, "highest_NQR_line_MHz": 0.149}, "H5": {"Vzz_1e21_V_per_m2": 2.69, "asymmetry": 0.07, "isotope": "2H", "quadrupole_coupling_size_MHz": 0.186, "highest_NQR_line_MHz": 0.143}, "H6": {"Vzz_1e21_V_per_m2": 2.68, "asymmetry": 0.07, "isotope": "2H", "quadrupole_coupling_size_MHz": 0.185, "highest_NQR_line_MHz": 0.142}, "Fe": {"Vzz_1e21_V_per_m2": 2.97, "asymmetry": 0.21}, "C1": {"Vzz_1e21_V_per_m2": 3.65, "asymmetry": 0.3}, "C2": {"Vzz_1e21_V_per_m2": 3.62, "asymmetry": 0.3}, "C3": {"Vzz_1e21_V_per_m2": 3.39, "asymmetry": 0.26}, "C4": {"Vzz_1e21_V_per_m2": 3.44, "asymmetry": 0.29}, "C5": {"Vzz_1e21_V_per_m2": -3.72, "asymmetry": 0.73}, "C6": {"Vzz_1e21_V_per_m2": -3.75, "asymmetry": 0.74}, "Cl1": {"Vzz_1e21_V_per_m2": 10.0, "asymmetry": 0.26, "Vzz_axis": "along c (towards a neighbouring Fe)", "isotope": "35Cl", "quadrupole_coupling_size_MHz": 19.8, "highest_NQR_line_MHz": 10.0}, "Cl2": {"Vzz_1e21_V_per_m2": 10.1, "asymmetry": 0.32, "Vzz_axis": "towards a neighbouring Fe", "isotope": "35Cl", "quadrupole_coupling_size_MHz": 19.9, "highest_NQR_line_MHz": 10.1}, "Cl3": {"Vzz_1e21_V_per_m2": 9.38, "asymmetry": 0.16, "Vzz_axis": "towards a neighbouring Fe", "isotope": "35Cl", "quadrupole_coupling_size_MHz": 18.5, "highest_NQR_line_MHz": 9.3}}}, "ground_state": {"method": "r²SCAN+rVV10", "program": "dft", "energy_above_hull_meV_per_atom": 171, "magnetic_order": "antiferromagnetic"}, "notes_on_the_results": {"notes": ["By Löwdin's projections, Cl1's p orbital along the axis of Vzz holds 1.76 electrons, and the two across it 1.91 each on average; Cl2's p orbital along the axis of Vzz holds 1.75 electrons, and the two across it 1.91 each on average; Cl3's p orbital along the axis of Vzz holds 1.79 electrons, and the two across it 1.93 each on average. These counts move charge from anions to cations, so they compare only between sites with like neighbours, and to about 0.03 electron. In our tests an imbalance of under 0.2 electron followed the gradient poorly."]}, "run_times": {"this_property": ["r²SCAN+rVV10 single point with electric field gradients (56 atoms, 64 k-points, spin-polarised): 1.8 min on 16 vCPUs (Intel Xeon).", "r²SCAN+rVV10 single point (56 atoms, 64 k-points, spin-polarised): 2.8 min on 16 vCPUs (Intel Xeon).", "Together these used 74 vCPU-minutes."]}}